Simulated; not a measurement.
{"formula": "CuFeS2", "space_group": "I-42d", "property": "the band gap in LAK, TASK, mTASK or HLE17, semilocal stand-ins for a hybrid", "method": {"name": "a meta-GGA made for gaps, starting from the crystal as relaxed in r²SCAN", "program": "VASP 6.6.1", "settings": {"functional": "LAK"}, "run_in": "LAK", "in_general": "Each meta-GGA is self-consistent on the ground state's structure and magnetic order, without spin–orbit coupling. In our tests against measured gaps, mean errors for s–p semiconductors and wide-gap insulators were: TASK +0.1 and −0.5 eV, mTASK +0.4 and +0.5, LAK −0.2 and −2.4, HLE17 −0.3 and −1.7, and r²SCAN −0.6 and −2.5. All were low for oxides with empty d shells, and TASK averaged −0.7 in oxides and fluorides. VASP gives the levels, and our own scripts find the band edges. Any check in GPAW calls Libxc through a wrapper of our own for LAK and HLE17, and makes some of its PAW files afresh."}, "values": {"band_gap_in_LAK_in_eV": 0.65, "excess_of_the_least_direct_gap_over_the_band_gap_in_LAK_in_eV": 0.23}, "structure": {"cell": {"a": 5.262, "c": 10.398}, "sites": [["Cu", "4a", 0, 0, 0], ["Fe", "4b", 0, 0, 0.5], ["S", "8d", 0.2548, 0.25, 0.125]], "relaxed_in": "r²SCAN", "starting_structure": "a measured one from the Crystallography Open Database"}, "notes_on_the_results": {"notes": ["Band gap in LAK, by VASP, on the structure and in the magnetic order that r²SCAN gave: 0.65 eV, indirect, from the zone-boundary point k = (0.5, 0.5, 0) to the zone-boundary point k = (0, 0, 1). The least direct gap is 0.88 eV, at the zone-boundary point k = (0.5, 0.5, 0). Here k is in the reciprocal axes of the conventional cell.", "Band gap in r²SCAN itself, by our DFT code in the ground state: 0.48 eV, indirect, from the zone-boundary point k = (0.5, 0.5, 0) to the zone-boundary point k = (0, 0, 1).", "Moments within atomic spheres in LAK: Fe 3.50 μB (r²SCAN has 3.36)."]}, "run_times": {"this_calculation": ["VASP, LAK ground state and band-edge search, including its r²SCAN start (8 atoms, 147 k-points, spin-polarised): 14 min on 16 vCPUs (Intel Xeon)."]}}